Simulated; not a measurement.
{"formula": "Zr2CoNi3Si4", "space_group": "P-4m2", "property": "Bader charges", "method": {"name": "r²SCAN, with Bader's analysis of the density", "program": "our DFT code", "known_error": "In our tests on over 100 crystals, our DFT code's and VASP's mean charges of an element differed by 0.01 e in the median, and by about 0.3 e at most, in perchlorates, where our DFT code's match a calculation with all the electrons."}, "notes": ["Sites are numbered by element in the order of the structure's list, and are given only where an element's atoms differ by 0.05 e or more.", "A Bader charge is not an oxidation state: in a salt it's usually smaller, and in an alloy it also counts how the atoms share the space.", "Our own script averages the atoms' charges, and gives any maximum of the density on a bond between two like atoms of a non-metal or metalloid to those atoms.", "Electrons between the atoms, as in an electride, count as an atom's unless the density has a maximum there.", "The remaining notes are on the crystal's structure and ground state.", "r²SCAN puts the magnetic metals Cr, Fe and Co too low in energy beside many of their compounds, so one that has been made can seem unstable, most of all where that element is among its competing phases.", "r²SCAN can give a metal moments that are too large, or that the real one lacks, and can choose the wrong order."], "structure": {"cell": {"a": 3.812, "c": 9.282}, "sites": [["Zr", "2g", 0, 0.5, 0.2499], ["Co", "1a", 0, 0, 0], ["Ni", "1b", 0.5, 0.5, 0], ["Ni", "2g", 0, 0.5, 0.6269], ["Si", "1c", 0.5, 0.5, 0.5], ["Si", "1d", 0, 0, 0.5], ["Si", "2g", 0, 0.5, 0.8666]], "relaxed_in": "r²SCAN", "starting_structure": "a calculated one from the Alexandria database"}, "values": {"mean_charges_e": {"Zr": 1.71, "Co": -0.61, "Ni": -1.18, "Si": 0.18}, "charges_of_unlike_sites_e": {"Ni1": -0.72, "Ni2": -1.41, "Si1": 0.4, "Si2": 0.4, "Si3": -0.04}, "mean_basin_volumes_Å3": {"Zr": 13.6, "Co": 13.2, "Ni": 14.3, "Si": 12.9}}, "ground_state": {"method": "r²SCAN", "program": "our DFT code", "energy_above_hull_meV_per_atom": 6, "magnetic_order": "antiferromagnetic"}, "run_times": {"this_property": ["Our DFT code, r²SCAN single point with Bader charges (20 atoms, 400 k-points, spin-polarised): 54 s on 16 vCPUs (AMD EPYC)."]}}